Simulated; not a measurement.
{"formula": "La4Y3S8", "space_group": "C2/m", "property": "optical response and colour of a metal", "method": {"name": "r²SCAN+rVV10", "program": "dft", "known_error": "In our tests on 21 metals, its reflectance near 633 nm missed the measured one by 4 percentage points in the median, but by 19 to 28 in copper, TiN and AuAl₂, and in an earlier test by 38 in VN."}, "notes": ["The spectrum is that of independent particles, without local fields or spin–orbit coupling. The free electrons' damping isn't calculated, but taken as 0.1 eV. The transitions between bands are smeared by 0.1 eV, and their lifetimes, which would smooth peaks and dips, are left out.", "A reflectance is a flat surface's at normal incidence, and the colour is that of its mirror reflection in daylight. They and ε are means over polarisations. The film is free-standing and has that mean ε, and the sunlight is AM1.5G. The sphere is far smaller than the wavelength, and a value for a range is a mean over photon energy. The dip is the lowest clear local minimum from 390 to 750 nm, and its place is only rough.", "r²SCAN+rVV10 misplaces the f levels of La, so the transitions from or to them are unreliable.", "The lowest plasmon is taken as the first energy at which ε₁ rises through zero with an ε₂ under 2, or under 5 if that zero is sharp. The strongest peak of energy loss can lie far higher."], "structure": {"cell": {"a": 11.394, "b": 11.401, "c": 8.031, "beta": 134.74}, "sites": [["La", "2a", 0, 0, 0], ["La", "2d", 0, 0.5, 0.5], ["La", "4e", 0.25, 0.25, 0], ["Y", "2b", 0, 0.5, 0], ["Y", "4f", 0.25, 0.25, 0.5], ["S", "4g", 0, 0.2566, 0], ["S", "4h", 0, 0.2461, 0.5], ["S", "4i", 0.2523, 0, 0.5132], ["S", "4i", 0.2541, 0, 0.9936]], "relaxed_in": "r²SCAN+rVV10", "starting_structure": "a calculated one from the Alexandria database"}, "values": {"unscreened_plasma_energy_of_free_electrons_eV": 3.74, "least_unscreened_plasma_energy_over_polarisations_eV": 3.67, "polarisation_of_plasmon_and_onset": "none, as they are those of the mean ε", "lowest_plasmon_eV": 2.05, "interband_onset_eV": null, "width_of_clear_window_above_plasmon_eV": 0.0, "reflectance_percent": {"450 nm": 9, "550 nm": 9, "633 nm": 30, "650 nm": 39}, "permittivity_at_633_nm": {"ε1": -0.61, "ε2": 1.4}, "dip_in_reflectance": {"wavelength_nm": 530, "reflectance_percent": 8}, "interband_ε2": {"0.5 eV": 19, "0.75 eV": 11, "1 eV": 4.4, "1.25 eV": 2.2, "1.5 eV": 1.4, "2 eV": 1.3, "3 eV": 1.2, "5 eV": 5.0}, "plasmonic_quality_−ε1/ε2_at_633_nm": 0.42, "colour_CIELAB": {"L*": 41, "a*": 26, "b*": 8, "C*": 27}, "sunlight_absorbed_by_an_opaque_piece_percent": 47, "daylight_through_a_10_nm_film_percent": 84, "width_of_hyperbolic_range_eV": 0.0, "absorption_of_a_small_sphere_in_water_um2_per_um3": {"400 to 700 nm": 19, "700 to 1350 nm": 32}, "mean_interband_ε2_from_800_to_2500_nm": 6.1}, "ground_state": {"method": "r²SCAN+rVV10", "program": "dft", "energy_above_hull_meV_per_atom": 82, "magnetic_order": "none"}, "notes_on_the_results": {"notes": ["The free electrons' plasma energy is 3.74 eV (3.8 along c, 3.7 along b and 3.7 perpendicular to the bc plane). With the transitions between bands, the lowest plasmon lies at 2.05 eV, where the mean ε₁ rises through zero and ε₂, with the free electrons' part, is 1.5.", "Up to 8 eV, the mean ε₂ of the transitions between bands has local peaks of 1.7 at 2.6 eV and 2.6 at 3.7 eV. It is already over 1 at 0.3 eV, the lowest energy that is looked at, so no onset is given. It is over 1 at the plasmon, so no clear window, in which it would stay under 1, opens there.", "At 633 nm, depending on the polarisation, the reflectance runs from 26 to 35%, a contrast of 9 points.", "Between 0.5 and 5 eV, a small sphere of it in water absorbs with its most prominent peak at 1.67 eV, where its cross-section for each volume is 118 μm² per μm³ and ε is −3.4 + 1.3i. The sphere's plasmon needs ε₁ near −3.5 and a small ε₂.", "From 7.91 eV to 7.98 eV, ε₁ is negative for one polarisation and positive for another, and that is the widest of several such stretches. But to count as hyperbolic it has to be larger in size than ε₂ in both, and no such range is 0.05 eV wide. Within that stretch it comes nearest at 7.95 eV, where ε is −0.16 + 7.2i at 7° from c and 0.17 + 7.0i nearly perpendicular to the bc plane."]}, "run_times": {"this_property": ["r²SCAN+rVV10 single point with independent-particle optics (15 atoms, 192 k-points, 96-point k-mesh for the optics, 230 bands, k·p interpolation between the k-points): 78 s on 16 vCPUs (AMD EPYC)."]}}